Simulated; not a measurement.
{"formula": "CuInTe2", "space_group": "I-42d", "property": "surface energy and band edges", "of": {"face": "(1 1 0)", "termination": "Te, with CuIn at 0.15 Å beneath it as cut"}, "method": {"name": "r²SCAN+rVV10 on a slab, with HSE06 for the band edges that are marked so", "program": "dft", "known_error": "In our tests on ten faces, ionisation energies were on average 0.4 eV off in HSE06 and 0.8 in r²SCAN, and up to 1.1 and 1.7 too low (MgO), and seven faces' affinities 0.3 and 0.4 eV off on average, and up to 0.9 and 1.2; the surface energy is untested."}, "notes": ["The cut breaks 3.7 Cu–Te (2.57 Å) and 3.7 In–Te (2.81 Å) bonds per nm², for the two new faces together.", "The slab is bare and stoichiometric. A learned potential (PET-OMat) chose its cut and starting positions, from which r²SCAN+rVV10 relaxed it, with its middle held. A reconstruction may have been missed.", "The remaining notes are on the crystal's structure and ground state.", "The ground state's two gaps alone don't show whether spin–orbit coupling has inverted the bands.", "r²SCAN+rVV10 puts Cu's and Ag's filled d levels too high, so such a compound's gap is typically 0.6 to 1.1 eV too narrow, and can close.", "With spin–orbit coupling a gap in r²SCAN+rVV10 is usually too narrow, unless the bands are inverted, so it needn't be nearer the real one than the gap without."], "caution": "Some of these results are doubtful; see the notes after them.", "values": {"surface_energy_J_per_m2": 0.47, "ionisation_energy_eV": 4.77, "electron_affinity_eV": 4.31, "ionisation_energy_hse06_eV": 5.14, "electron_affinity_hse06_eV": 4.12, "gap_at_face_eV": 0.46, "tensile_surface_stress_averaged_over_directions_N_per_m": 0.3, "outer_atoms_move_out_from_slab_middle_A": {"Te": 0.01}}, "structure": {"cell": {"a": 6.199, "c": 12.415}, "sites": [["Cu", "4a", 0, 0, 0], ["In", "4b", 0, 0, 0.5], ["Te", "8d", 0.2156, 0.25, 0.125]], "relaxed_in": "r²SCAN+rVV10", "starting_structure": "a measured one from the Crystallography Open Database", "slab": {"atoms": 40, "thickness_A": 21.9, "surface_cell": {"a": 7.6, "b": 7.6, "gamma": 109.5}}}, "ground_state": {"method": "r²SCAN+rVV10", "program": "dft", "energy_above_hull_meV_per_atom": 0, "magnetic_order": "none"}, "notes_on_the_results": {"notes": ["The values leave out spin–orbit coupling, which takes the crystal's gap from 0.46 to 0.28 eV, and can move both band edges. If it inverts the bands, the real face may have states that cross the gap."]}, "run_times": {"this_property": ["The learned potential PET-OMat, first guess at the structure, which DFT may not use (8 atoms): 10 s on 4 vCPUs (AMD EPYC).", "The learned potential PET-OMat, screening and relaxations of candidate slabs, 3 runs (at most 128 atoms): from 64 s (1 face) to 3.2 min (13 faces) on 16 vCPUs, summing to 5.9 min.", "r²SCAN+rVV10 relaxation in a fixed cell, 6 runs (cell with vacuum): from 2.3 min (24 atoms, 12 k-points, 5 steps) to 16 min (64 atoms, 8 k-points, 5 steps) on 16 vCPUs, summing to 40 min.", "r²SCAN+rVV10 single point, 17 runs: from 27 s (8 atoms, 891 k-points) to 9.9 min (32 atoms, 81 k-points, cell with vacuum) on 16 vCPUs, summing to 52 min.", "r²SCAN+rVV10 single point, 3 runs (8 atoms): from 20 s (128 k-points) to 36 s (140 k-points) on 4 vCPUs (AMD EPYC), summing to 81 s.", "r²SCAN+rVV10 single point (64 atoms, 40 k-points, cell with vacuum): 18 min on 32 vCPUs (AMD EPYC).", "r²SCAN+rVV10 single point with band energies, 3 runs (cell with vacuum): from 4.7 min (40 atoms, 16 k-points, bands at 20 k-points) to 17 min (64 atoms, 15 k-points, bands at 17 k-points) on 16 vCPUs (AMD EPYC), summing to 27 min.", "r²SCAN+rVV10 single point with band energies (8 atoms, 75 k-points, bands at 1 k-point): 17 s on 4 vCPUs (AMD EPYC).", "HSE06 single point with band energies (8 atoms, 75 k-points, bands at 1 k-point): 1.8 min on 16 vCPUs (Intel Xeon).", "HSE06 single point, 2 runs (24 atoms, 9 k-points, cell with vacuum): 7.6 to 11 min each on 16 vCPUs (AMD EPYC).", "HSE06 single point (48 atoms, 6 k-points, cell with vacuum): 60 min on 32 vCPUs (Intel Xeon).", "Together these used 81 vCPU-hours.", "These runs were for 5 cuts of its faces together."]}}